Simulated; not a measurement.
{"formula": "Ni5ZnGa2", "space_group": "I4/mmm", "property": "optical response and colour of a metal", "method": {"name": "r²SCAN", "program": "dft", "known_error": "In our tests on 21 metals, its reflectance near 633 nm missed the measured one by 4 percentage points in the median, but by 19 to 28 in copper, TiN and AuAl₂, and in an earlier test by 38 in VN."}, "notes": ["The spectrum is that of independent particles, without local fields or spin–orbit coupling. The free electrons' damping isn't calculated, but taken as 0.1 eV. The transitions between bands are smeared by 0.1 eV, and their lifetimes, which would smooth peaks and dips, are left out.", "A reflectance is a flat surface's at normal incidence, and the colour is that of its mirror reflection in daylight. They and ε are means over polarisations. The film is free-standing and has that mean ε, and the sunlight is AM1.5G. The sphere is far smaller than the wavelength, and a value for a range is a mean over photon energy.", "The lowest plasmon is taken as the first energy at which ε₁ rises through zero with an ε₂ under 2, or under 5 if that zero is sharp. The strongest peak of energy loss can lie far higher. Over 8 eV ε₁ often grazes zero, so the plasmon can be many eV wide, and another zero could have counted. Its energy hasn't been tested against measurement."], "structure": {"cell": {"a": 4.13, "c": 10.713}, "sites": [["Ni", "2a", 0, 0, 0], ["Ni", "8g", 0, 0.5, 0.1251], ["Zn", "2b", 0, 0, 0.5], ["Ga", "4e", 0, 0, 0.2438]], "relaxed_in": "r²SCAN", "starting_structure": "a calculated one from the Alexandria database"}, "values": {"unscreened_plasma_energy_of_free_electrons_eV": 5.01, "least_unscreened_plasma_energy_over_polarisations_eV": 3.92, "polarisation_of_plasmon_and_onset": "across c", "lowest_plasmon_eV": 15.02, "interband_onset_eV": null, "reflectance_percent": {"450 nm": 48, "550 nm": 55, "633 nm": 59, "650 nm": 60}, "permittivity_at_633_nm": {"ε1": -6.3, "ε2": 16}, "interband_ε2": {"0.5 eV": 65, "0.75 eV": 39, "1 eV": 30, "1.25 eV": 21, "1.5 eV": 21, "2 eV": 15, "3 eV": 7.6, "5 eV": 11}, "plasmonic_quality_−ε1/ε2_at_633_nm": 0.39, "colour_CIELAB": {"L*": 79, "a*": 0, "b*": 7, "C*": 7}, "sunlight_absorbed_by_an_opaque_piece_percent": 39, "daylight_through_a_10_nm_film_percent": 31, "width_of_hyperbolic_range_eV": 0.0, "absorption_of_a_small_sphere_in_water_um2_per_um3": {"400 to 700 nm": 23, "700 to 1350 nm": 5.6}, "mean_interband_ε2_from_800_to_2500_nm": 32}, "ground_state": {"method": "r²SCAN", "program": "dft", "energy_above_hull_meV_per_atom": 67, "magnetic_order": "none"}, "notes_on_the_results": {"notes": ["The free electrons' plasma energy is 5.01 eV (5.5 across c and 3.9 along c). The plasmon is given for light polarised across c, where the crystal conducts best. That polarisation's ε₁ first rises through zero at 3.21 eV, but with an ε₂ of 7.0 that is too damped to count as a plasmon. The lowest zero that is sharp, or has little loss, is the plasmon at 15.02 eV.", "Up to 8 eV, the mean ε₂ of the transitions between bands has local peaks of 11 at 5.0 eV and 9.4 at 6.3 eV. For light polarised across c, the ε₂ of the transitions between bands is already over 1 at 0.3 eV, the lowest energy that is looked at, so no onset is given. A clear window, in which it stays under 1 just above the plasmon, is looked for only where the plasmon lies under 5 eV.", "At 633 nm, depending on the polarisation, it reflects 60% across c and 57% along c, a contrast of 3 points.", "Between 0.5 and 5 eV, a small sphere of it in water absorbs with its most prominent peak at 3.11 eV, where its cross-section for each volume is 39 μm² per μm³ and ε is −0.73 + 7.2i for the polarisation that absorbs most. The sphere's plasmon needs ε₁ near −3.5 and a small ε₂.", "From 5.17 eV to 5.77 eV, ε₁ is negative for one polarisation and positive for another, and that is the widest of several such stretches. But to count as hyperbolic it has to be larger in size than ε₂ in both, and no such range is 0.05 eV wide. Within that stretch it comes nearest at 5.35 eV, where ε is −1.5 + 10i across c and 1.4 + 9.4i along c.", "The remaining notes are on the crystal's structure and ground state.", "The crystal lies 67 meV per atom above another structure of this formula, one built by analogy with a form of Ni₅Ga₂Al, in space group Cmmm."]}, "run_times": {"this_property": ["r²SCAN single point with independent-particle optics (8 atoms, 800 k-points, 400-point k-mesh for the optics, 124 bands, k·p interpolation between the k-points): 82 s on 4 vCPUs (AMD EPYC)."]}}